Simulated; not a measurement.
{"material": "CoAl(110) on Al-ended AlB₂(0001) (aluminium diboride structure)", "family": "metal films on borides", "design": {"metal": "CoAl(110)", "substrate": "AlB2(0001):Al"}, "interface": "CoAl(110) on Al-ended AlB₂(0001) (aluminium diboride structure)", "metal_structure": "caesium chloride", "model": "A clean film on a clean face, at 0 K. It is strained to a common cell with at least six of its atoms to a layer, and never to a smaller one or a multiple of that, even where the two lattices match, so it usually meets the face at many different sites. The work of adhesion is the work to part them, or twice the metal's surface energy if that is less. The contact angle follows from it by the Young–Dupré equation.", "method": "r²SCAN+rVV10 with PAW at 450 eV, in the DFT code. The learned potential PET-MAD searched for the face's reconstruction and the film's placing, and DFT relaxed the lowest that it found, with the ceramic's lower half held and the film's outer layers rigid. There is no dipole correction. Each material's crystal and surface energy, and an insulator's band edges, were calculated once beforehand, and aren't among this design's timed runs.", "check_against_measurements": {"summary": "The work of adhesion was compared with published wetting, mostly read at second hand (Samsonov 1973, Passerone 2006 and 2007, and others). Nearly all is of liquid drops, whose works were divided by 0.78, the median ratio of the liquids' measured tensions to the calculated surface energies. On 18 pairs, changes were 1.21 J/m² off, against 1.36 for predicting none. All 18 were calculated to wet fully, though 13 were measured at over 90°, perhaps on oxidised faces. Each value is then twice the metal's surface energy, whatever the substrate. With one disputed pair, Cu on TiB₂, the method is no better than predicting no change. The height is unchecked. Those pairs are all on TiB₂, ZrB₂ and HfB₂, so the other borides are unchecked, as are films of Sb, Bi and compounds.", "properties": {"work of adhesion": {"bar": "missed, with an error in a change of 1.21 J/m² where at most 0.45 was allowed, and 55% of signs right where 80% were needed", "least_change_taken_as_resolved": "1.3 J/m²"}}}, "warnings": ["This face's ending names its highest atoms, or an ionic crystal's highest cation, which needn't make up its whole outer plane.", "The film is perfectly ordered, and none of its elements is let gather at a face. Its contact angle is only formal."], "work_of_adhesion_J_per_m2": 3.45, "work_to_part_J_per_m2": 3.45, "work_to_part_before_sides_relax_J_per_m2": 4.35, "work_to_part_by_PET_MAD_J_per_m2": 3.54, "given_back_as_sides_relax_J_per_m2": {"film": 0.65, "ceramic": 0.24}, "contact_angle_degrees": 73, "metal_surface_energy_J_per_m2": 2.67, "ceramic_surface_energy_mean_of_both_faces_J_per_m2": 1.58, "first_layer_above_highest_ceramic_atom_angstrom": 1.82, "first_layer_to_nearest_ceramic_atom": {"Al–B": {"least_angstrom": 3.86, "mean_angstrom": 4.01, "film_atoms": 8, "film_atoms_near_the_least": 7, "near_means_within_angstrom": 0.35}, "Al–Al": {"least_angstrom": 2.51, "mean_angstrom": 2.63, "film_atoms": 8, "film_atoms_near_the_least": 8, "near_means_within_angstrom": 0.35}, "Co–B": {"least_angstrom": 3.55, "mean_angstrom": 3.85, "film_atoms": 8, "film_atoms_near_the_least": 5, "near_means_within_angstrom": 0.35}, "Co–Al": {"least_angstrom": 2.31, "mean_angstrom": 2.36, "film_atoms": 8, "film_atoms_near_the_least": 8, "near_means_within_angstrom": 0.35}}, "in_the_top_angstrom_of_a_cell_of_the_bare_face": "1 Al", "area_angstrom2": 85.4, "film_principal_strains": [0.0067, -0.056], "angle_as_laid_between_film_shortest_in_plane_bond_and_face_shortest_repeat_degrees": 7.6, "k_mesh": [3, 3, 1], "crystals": ["AlB₂ is indexed in P6/mmm, with a = 2.994 Å, c = 3.259 Å, as DFT relaxed it. It started from the Materials Project's entry mp-944, which PET-MAD relaxed first.", "CoAl is indexed in Pm-3m, with a = 2.818 Å, as DFT relaxed it. It started from the Materials Project's entry mp-284, which PET-MAD relaxed first."], "structure_relaxed_by_PET_MAD": {"cell_angstrom": [[-1.497, 7.777, 0.0], [-10.477, -2.592, 0.0], [0.0, 0.0, 27.379]], "elements": ["B", "B", "B", "B", "B", "B", "B", "B", "B", "B", "B", "B", "B", "B", "B", "B", "B", "B", "B", "B", "B", "B", "Al", "Al", "Al", "Al", "Al", "Al", "Al", "Al", "Al", "Al", "Al", "B", "B", "B", "B", "B", "B", "B", "B", "B", "B", "B", "B", "B", "B", "B", "B", "B", "B", "B", "B", "B", "B", "Al", "Al", "Al", "Al", "Al", "Al", "Al", "Al", "Al", "Al", "Al", "B", "B", "B", "B", "B", "B", "B", "B", "B", "B", "B", "B", "B", "B", "B", "B", "B", "B", "B", "B", "B", "B", "Al", "Al", "Al", "Al", "Al", "Al", "Al", "Al", "Al", "Al", "Al", "Al", "Al", "Al", "Al", "Al", "Al", "Al", "Al", "Co", "Co", "Co", "Co", "Co", "Co", "Co", "Co", "Al", "Al", "Al", "Al", "Al", "Al", "Al", "Al", "Co", "Co", "Co", "Co", "Co", "Co", "Co", "Co", "Al", "Al", "Al", "Al", "Al", "Al", "Al", "Al", "Co", "Co", "Co", "Co", "Co", "Co", "Co", "Co", "Al", "Al", "Al", "Al", "Al", "Al", "Al", "Al", "Co", "Co", "Co", "Co", "Co", "Co", "Co", "Co"], "positions_angstrom": [[-7.476, 0.861, 5.5], [-8.972, 3.454, 5.5], [-4.482, 0.861, 5.5], [-5.979, 3.454, 5.5], [-7.476, 6.046, 5.5], [-1.488, 0.861, 5.5], [-2.985, 3.454, 5.5], [-4.482, 6.046, 5.5], [-8.972, -1.732, 5.5], [-10.469, 0.861, 5.5], [-1.488, 6.046, 5.5], [-8.972, 1.725, 5.5], [-10.469, 4.317, 5.5], [-5.979, 1.725, 5.5], [-7.476, 4.317, 5.5], [-7.476, -0.868, 5.5], [-2.985, 1.725, 5.5], [-4.482, 4.317, 5.5], [-4.482, -0.868, 5.5], [-10.469, -0.868, 5.5], [-1.489, 4.317, 5.5], [-2.985, 6.91, 5.5], [-8.972, -0.002, 6.964], [-10.469, 2.59, 6.964], [-5.978, -0.002, 6.964], [-7.475, 2.59, 6.964], [-8.972, 5.183, 6.964], [-2.985, -0.002, 6.964], [-4.482, 2.59, 6.964], [-5.978, 5.183, 6.964], [-11.965, 5.183, 6.964], [-1.488, 2.59, 6.964], [-2.985, 5.183, 6.964], [-7.484, 0.864, 8.723], [-8.98, 3.457, 8.723], [-4.49, 0.864, 8.723], [-5.987, 3.457, 8.723], [-7.484, 6.049, 8.723], [-1.497, 0.864, 8.723], [-2.994, 3.457, 8.723], [-4.49, 6.049, 8.723], [-8.98, -1.728, 8.723], [-10.477, 0.864, 8.723], [-1.497, 6.049, 8.723], [-8.981, 1.728, 8.723], [-10.477, 4.321, 8.723], [-5.987, 1.728, 8.723], [-7.484, 4.321, 8.723], [-7.484, -0.864, 8.723], [-2.994, 1.728, 8.723], [-4.49, 4.321, 8.723], [-4.49, -0.864, 8.723], [-10.477, -0.864, 8.723], [-1.497, 4.321, 8.723], [-2.994, 6.913, 8.723], [-8.979, 0.008, 10.317], [-10.472, 2.598, 10.369], [-5.988, 0.009, 10.311], [-7.488, 2.591, 10.392], [-8.987, 5.18, 10.308], [-2.992, -0.006, 10.326], [-4.497, 2.587, 10.384], [-5.988, 5.187, 10.323], [-0.002, -0.015, 10.314], [-1.496, 2.583, 10.324], [-2.995, 5.182, 10.365], [-7.496, 0.853, 11.983], [-8.976, 3.486, 12.045], [-4.475, 0.847, 11.946], [-5.99, 3.47, 11.928], [-7.488, 6.049, 11.889], [-1.483, 0.825, 11.873], [-2.978, 3.426, 11.894], [-4.479, 6.051, 11.955], [-8.984, -1.74, 11.875], [-10.497, 0.838, 11.99], [-1.472, 6.03, 12.036], [-8.994, 1.713, 11.984], [-10.469, 4.326, 11.911], [-5.98, 1.717, 12.042], [-7.474, 4.335, 11.968], [-7.498, -0.863, 11.891], [-2.983, 1.684, 12.02], [-4.481, 4.318, 11.984], [-4.498, -0.856, 11.872], [-10.486, -0.897, 11.93], [-1.496, 4.294, 11.88], [-2.977, 6.889, 11.926], [-9.109, -0.15, 13.539], [-11.209, 2.182, 13.837], [-5.976, 0.011, 13.515], [-8.514, 2.503, 13.981], [-8.993, 5.347, 13.54], [-2.775, -0.114, 13.626], [-5.897, 2.839, 14.001], [-5.96, 5.534, 13.588], [-10.389, -2.722, 13.561], [-1.461, 2.21, 13.624], [-3.478, 3.862, 13.923], [-11.52, 3.704, 15.906], [-12.201, 7.545, 15.911], [-14.118, 3.042, 15.854], [-14.93, 6.868, 15.856], [-16.776, 2.297, 15.983], [-17.486, 6.21, 15.922], [-19.385, 1.699, 15.935], [-20.054, 5.58, 15.887], [-13.2, 5.362, 15.514], [-12.449, 1.337, 15.675], [-15.842, 4.562, 15.593], [-15.074, 0.721, 15.873], [-18.386, 3.915, 15.45], [-17.695, 0.054, 15.901], [-21.01, 3.36, 15.419], [-20.324, -0.564, 15.799], [-11.878, 5.6, 17.8], [-11.148, 1.696, 17.856], [-14.506, 4.941, 17.794], [-13.742, 1.056, 17.865], [-17.13, 4.283, 17.814], [-16.372, 0.396, 17.912], [-19.74, 3.646, 17.789], [-19.01, -0.255, 17.893], [-12.819, 3.334, 17.875], [-13.567, 7.203, 17.86], [-15.428, 2.677, 17.887], [-16.182, 6.554, 17.888], [-18.076, 2.014, 17.916], [-18.807, 5.911, 17.905], [-20.69, 1.377, 17.9], [-21.416, 5.269, 17.886], [-11.51, 3.643, 19.887], [-12.258, 7.532, 19.887], [-14.129, 2.995, 19.887], [-14.878, 6.884, 19.887], [-16.748, 2.347, 19.887], [-17.497, 6.235, 19.887], [-19.368, 1.698, 19.887], [-20.116, 5.587, 19.887], [-13.194, 5.263, 19.887], [-12.445, 1.374, 19.887], [-15.813, 4.615, 19.887], [-15.065, 0.726, 19.887], [-18.432, 3.967, 19.887], [-17.684, 0.078, 19.887], [-21.052, 3.319, 19.887], [-20.303, -0.57, 19.887], [-11.884, 5.587, 21.879], [-11.136, 1.699, 21.879], [-14.503, 4.939, 21.879], [-13.755, 1.05, 21.879], [-17.123, 4.291, 21.879], [-16.374, 0.402, 21.879], [-19.742, 3.643, 21.879], [-18.994, -0.246, 21.879], [-12.82, 3.319, 21.879], [-13.568, 7.208, 21.879], [-15.439, 2.671, 21.879], [-16.187, 6.559, 21.879], [-18.058, 2.023, 21.879], [-18.806, 5.911, 21.879], [-20.678, 1.374, 21.879], [-21.426, 5.263, 21.879]]}, "structure_relaxed_by_DFT": {"cell_angstrom": [[-1.497, 7.777, 0.0], [-10.477, -2.592, 0.0], [0.0, 0.0, 27.379]], "elements": ["B", "B", "B", "B", "B", "B", "B", "B", "B", "B", "B", "B", "B", "B", "B", "B", "B", "B", "B", "B", "B", "B", "Al", "Al", "Al", "Al", "Al", "Al", "Al", "Al", "Al", "Al", "Al", "B", "B", "B", "B", "B", "B", "B", "B", "B", "B", "B", "B", "B", "B", "B", "B", "B", "B", "B", "B", "B", "B", "Al", "Al", "Al", "Al", "Al", "Al", "Al", "Al", "Al", "Al", "Al", "B", "B", "B", "B", "B", "B", "B", "B", "B", "B", "B", "B", "B", "B", "B", "B", "B", "B", "B", "B", "B", "B", "Al", "Al", "Al", "Al", "Al", "Al", "Al", "Al", "Al", "Al", "Al", "Al", "Al", "Al", "Al", "Al", "Al", "Al", "Al", "Co", "Co", "Co", "Co", "Co", "Co", "Co", "Co", "Al", "Al", "Al", "Al", "Al", "Al", "Al", "Al", "Co", "Co", "Co", "Co", "Co", "Co", "Co", "Co", "Al", "Al", "Al", "Al", "Al", "Al", "Al", "Al", "Co", "Co", "Co", "Co", "Co", "Co", "Co", "Co", "Al", "Al", "Al", "Al", "Al", "Al", "Al", "Al", "Co", "Co", "Co", "Co", "Co", "Co", "Co", "Co"], "positions_angstrom": [[-7.476, 0.861, 5.5], [-8.972, 3.454, 5.5], [-4.482, 0.861, 5.5], [-5.979, 3.454, 5.5], [-7.476, 6.046, 5.5], [-1.488, 0.861, 5.5], [-2.985, 3.454, 5.5], [-4.482, 6.046, 5.5], [-8.972, -1.732, 5.5], [-10.469, 0.861, 5.5], [-1.488, 6.046, 5.5], [-8.972, 1.725, 5.5], [-10.469, 4.317, 5.5], [-5.979, 1.725, 5.5], [-7.476, 4.317, 5.5], [-7.476, -0.868, 5.5], [-2.985, 1.725, 5.5], [-4.482, 4.317, 5.5], [-4.482, -0.868, 5.5], [-10.469, -0.868, 5.5], [-1.489, 4.317, 5.5], [-2.985, 6.91, 5.5], [-8.972, -0.002, 6.964], [-10.469, 2.59, 6.964], [-5.978, -0.002, 6.964], [-7.475, 2.59, 6.964], [-8.972, 5.183, 6.964], [-2.985, -0.002, 6.964], [-4.482, 2.59, 6.964], [-5.978, 5.183, 6.964], [-11.965, 5.183, 6.964], [-1.488, 2.59, 6.964], [-2.985, 5.183, 6.964], [-7.484, 0.864, 8.723], [-8.98, 3.457, 8.723], [-4.49, 0.864, 8.723], [-5.987, 3.457, 8.723], [-7.484, 6.049, 8.723], [-1.497, 0.864, 8.723], [-2.994, 3.457, 8.723], [-4.49, 6.049, 8.723], [-8.98, -1.728, 8.723], [-10.477, 0.864, 8.723], [-1.497, 6.049, 8.723], [-8.981, 1.728, 8.723], [-10.477, 4.321, 8.723], [-5.987, 1.728, 8.723], [-7.484, 4.321, 8.723], [-7.484, -0.864, 8.723], [-2.994, 1.728, 8.723], [-4.49, 4.321, 8.723], [-4.49, -0.864, 8.723], [-10.477, -0.864, 8.723], [-1.497, 4.321, 8.723], [-2.994, 6.913, 8.723], [-8.964, 0.007, 10.301], [-10.482, 2.596, 10.354], [-5.98, 0.004, 10.298], [-7.487, 2.59, 10.376], [-8.982, 5.177, 10.293], [-2.993, -0.014, 10.313], [-4.5, 2.579, 10.367], [-5.989, 5.178, 10.313], [-0.001, -0.025, 10.296], [-1.499, 2.585, 10.312], [-3.002, 5.18, 10.353], [-7.512, 0.856, 11.995], [-8.982, 3.475, 12.009], [-4.478, 0.845, 11.951], [-5.998, 3.463, 11.918], [-7.492, 6.044, 11.892], [-1.483, 0.818, 11.859], [-2.997, 3.417, 11.861], [-4.477, 6.031, 11.967], [-8.986, -1.753, 11.876], [-10.504, 0.842, 11.962], [-1.482, 6.019, 12.011], [-9.003, 1.723, 11.948], [-10.474, 4.314, 11.912], [-5.985, 1.721, 12.012], [-7.478, 4.332, 11.959], [-7.501, -0.863, 11.883], [-2.986, 1.684, 11.984], [-4.48, 4.305, 11.936], [-4.499, -0.859, 11.877], [-10.482, -0.9, 11.898], [-1.51, 4.292, 11.881], [-2.981, 6.882, 11.94], [-9.091, -0.165, 13.535], [-11.148, 2.153, 13.821], [-5.98, 0.011, 13.514], [-8.47, 2.49, 13.943], [-9.008, 5.356, 13.548], [-2.804, -0.119, 13.623], [-5.848, 2.818, 13.974], [-5.996, 5.544, 13.596], [-10.421, -2.708, 13.573], [-1.468, 2.215, 13.611], [-3.437, 3.954, 13.878], [-11.521, 3.715, 15.904], [-12.203, 7.562, 15.919], [-14.119, 3.076, 15.866], [-14.942, 6.887, 15.842], [-16.792, 2.311, 16.002], [-17.49, 6.218, 15.931], [-19.393, 1.707, 15.94], [-20.059, 5.59, 15.901], [-13.22, 5.369, 15.566], [-12.448, 1.37, 15.697], [-15.86, 4.568, 15.64], [-15.071, 0.76, 15.842], [-18.407, 3.927, 15.472], [-17.689, 0.07, 15.884], [-21.029, 3.368, 15.425], [-20.307, -0.551, 15.8], [-11.881, 5.611, 17.802], [-11.147, 1.708, 17.856], [-14.508, 4.956, 17.801], [-13.746, 1.066, 17.859], [-17.137, 4.29, 17.823], [-16.372, 0.405, 17.904], [-19.747, 3.652, 17.791], [-19.008, -0.245, 17.891], [-12.822, 3.342, 17.869], [-13.574, 7.214, 17.846], [-15.432, 2.688, 17.88], [-16.186, 6.562, 17.879], [-18.081, 2.021, 17.916], [-18.808, 5.917, 17.899], [-20.693, 1.384, 17.895], [-21.417, 5.278, 17.884], [-11.513, 3.649, 19.89], [-12.262, 7.538, 19.89], [-14.132, 3.001, 19.89], [-14.881, 6.89, 19.89], [-16.752, 2.353, 19.89], [-17.5, 6.241, 19.89], [-19.371, 1.704, 19.89], [-20.12, 5.593, 19.89], [-13.197, 5.269, 19.89], [-12.449, 1.38, 19.89], [-15.816, 4.621, 19.89], [-15.068, 0.732, 19.89], [-18.436, 3.973, 19.89], [-17.687, 0.084, 19.89], [-21.055, 3.325, 19.89], [-20.307, -0.564, 19.89], [-11.887, 5.593, 21.882], [-11.139, 1.705, 21.882], [-14.507, 4.945, 21.882], [-13.758, 1.056, 21.882], [-17.126, 4.297, 21.882], [-16.378, 0.408, 21.882], [-19.745, 3.649, 21.882], [-18.997, -0.24, 21.882], [-12.823, 3.325, 21.882], [-13.571, 7.214, 21.882], [-15.442, 2.677, 21.882], [-16.191, 6.565, 21.882], [-18.062, 2.029, 21.882], [-18.81, 5.917, 21.882], [-20.681, 1.38, 21.882], [-21.429, 5.269, 21.882]]}, "notes_on_the_results": {"warnings": ["The ceramic's top, from which the height is taken, is at its highest Al, and 0.28 Å above the bare face's. Of the atoms in its outer 1 Å, 4 of 11 Al have risen by 0.13 to 0.28 Å and 4 of 11 Al have sunk by 0.12 to 0.18 Å. The rest have kept their heights within 0.1 Å.", "Relaxed from where they part, the two sides would give 3.56 J/m². The work to part is less, since a side lies lower when it's relaxed as it was first made.", "The ceramic itself would cleave for less than the work of adhesion, at 3.16 J/m²."]}, "run_times": ["search of a film's placings with PET-MAD (163 atoms): 121 s on 16 vCPUs (Intel Xeon).", "r²SCAN+rVV10 relaxation of a slab, 5 runs (64 to 163 atoms): 70 to 390 s each on 16 vCPUs (AMD EPYC, Intel Xeon)."]}